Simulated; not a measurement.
{"formula": "NaTi3S6", "space_group": "R-3", "property": "relaxed structure and formation energy", "method": {"name": "r²SCAN", "program": "dft", "known_error": "On compounds other than oxides and halides in our tests, it missed measured formation enthalpies by 0.06 eV per atom and volumes by 1.6% on average. Its competing phases and elements may have used any of our builds. Put on one zero, their energies agreed within 0.13 meV per atom in nine of ten, but about one magnetic run in fifty ended in another state."}, "notes": ["A learned potential took the relaxation's first steps, and DFT finished it. No distortion of lower symmetry was looked for, except any that an order of spins or orbitals brings, so the crystal may be unstable against one.", "The hull is built from a list of measured and predicted phases of these elements, in the same method. Most of those were relaxed by a learned potential and then loosely by DFT, which in a few left the potential's cell as it was.", "In our tests the cohesive energies of 22 transition metals missed by 0.4 eV per atom on average, and a compound carries its elements' errors in proportion.", "The states at the Fermi level are averaged over about 0.1 eV.", "A label such as Ti1 counts that element's sites, in the structure's order.", "The formation energy is relative to bcc Na, ω-Ti (lower in r²SCAN than its usual form) and orthorhombic S₈.", "This is the lowest state found from eight collinear starts."], "caution": "Some of these results are doubtful; see the notes after them.", "structure": {"cell": {"a": 5.937, "c": 21.133}, "sites": [["Na", "3a", 0, 0, 0], ["Ti", "3b", 0, 0, 0.5], ["Ti", "6c", 0, 0, 0.1681], ["S", "18f", -0.0004, 0.3337, 0.7661]], "relaxed_in": "r²SCAN", "before_relaxation": {"source": "a guess, made by putting other elements into another crystal's structure, and relaxing or resizing it with learned potentials", "space_group": "R-3", "cell": {"a": 5.964, "c": 21.188}, "sites": [["Na", "3a", 0, 0, 0], ["Ti", "3b", 0, 0, 0.5], ["Ti", "6c", 0, 0, 0.1688], ["S", "18f", 0.0006, 0.3355, 0.7664]]}}, "values": {"formation_energy_eV_per_atom": -1.58, "energy_above_hull_meV_per_atom": 0, "cohesive_energy_eV_per_atom": 4.87, "band_gap_eV": 0.0, "states_at_fermi_level_per_eV_per_atom": 0.45, "unenhanced_sommerfeld_coefficient_mJ_per_K2_per_mol_of_atoms": 1.06, "density_g_per_cm3": 2.77, "volume_Å3_per_atom": 21.51, "magnetic_order": "none", "dimensions_of_bonding": 3, "is_polar": false, "nearest_neighbours_Å": {"Ti–S": 2.42, "Na–S": 2.89}, "neighbours": {"Na": "6 S at 2.89 Å", "Ti1": "6 S at 2.43 Å [TiS₆ octahedron]", "Ti2": "6 S (3 at 2.42 and 3 at 2.45 Å) [TiS₆ octahedron]", "S": "3 Ti (1 at 2.42, 1 at 2.43 and 1 at 2.45 Å) and 1 Na at 2.89 Å"}, "shortest_distances_of_other_pairs_Å": {"Ti–Ti": 3.43, "Na–Ti": 3.55}, "lowest_mixture_of_other_formulas": [{"formula": "NaTi4S8", "space_group": "R-3m", "share_of_atoms": 0.65, "formation_energy_eV_per_atom": -1.561, "structure_is_from": "Alexandria"}, {"formula": "NaTi2S4", "space_group": "P2/m", "share_of_atoms": 0.35, "formation_energy_eV_per_atom": -1.591, "structure_is_from": "Alexandria"}], "energy_above_that_mixture_meV_per_atom": -8}, "notes_on_the_results": {"notes": ["Through its 6 S, Na shares faces with 2 Ti, and corners with 12 Ti. Through its 6 S, Ti1 shares edges with 6 Ti, and corners with 6 Na. Through its 6 S, Ti2 shares a face with 1 Na, edges with 6 Ti, and corners with 3 Na.", "Learned potentials relaxed some other structures of this formula and put them higher, and DFT didn't calculate them, so one may still be lower. The nearest is in space group P-3m1, and is estimated to lie about 50 meV per atom higher.", "The relaxed crystal is itself among the listed phases, one built by analogy with a form of AgTi₃S₆."]}, "run_times": {"relaxation_and_ground_state": ["The learned potential PET-MAD, first guess at the structure, which DFT may not use (10 atoms): 11 s on 4 vCPUs (AMD EPYC).", "r²SCAN single point, 4 runs (10 atoms): from 4 s (245 k-points, light settings) to 9 s (256 k-points, light settings) on 4 vCPUs (AMD EPYC), summing to 27 s.", "r²SCAN single point, 11 runs: from 5 s (10 atoms, 500 k-points) to 28 s (20 atoms, 128 k-points, spin-polarised, light settings) on 16 vCPUs, summing to 1.9 min.", "r²SCAN relaxation (10 atoms, 196 k-points, 6 steps): 10 s on 16 vCPUs (Intel Xeon).", "r²SCAN single point with band energies (10 atoms, 245 k-points, bands at 246 k-points): 6 s on 16 vCPUs (AMD EPYC).", "Together these used 36 vCPU-minutes."]}}